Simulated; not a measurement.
{"material": "Zr₂Ag on GaAs(001)", "family": "metallic compounds on III–V and II–VI semiconductors", "design": {"semiconductor": "GaAs", "face": "(001)", "contact": "Zr2Ag"}, "name": "Zr₂Ag on GaAs(001)", "semiconductor": "GaAs", "semiconductor_face": "(001)", "contact": "Zr2Ag", "contact_structure": "relaxed from COD 1509570", "contact_space_group": "I4/mmm", "spin": "none, so any magnetic order is left out", "terminating_element": null, "segregated_element": null, "method": "Periodic cells of alternating semiconductor and contact, each with two interfaces and its own orientation of the contact, which takes the strain. The learned potential PET-MAD chose each cell's endings and arrangement. Our DFT code then relaxed all but the semiconductor's middle in r²SCAN (PAW, 480 eV). A barrier joins r²SCAN's Fermi level to the bulk's HSE06 band edges through the electrostatic potential in that middle, with spin–orbit coupling in the valence edge. It and the interface energy are means of the cell's two interfaces. The interface energy is against the bulk semiconductor and the strained contact, whose strain energy is the learned potential's, at the chemical potentials given, which are in the middle of any range that is left free, and against the pure element for any added atoms. That with no reservoir has each cell at the potentials that favour it least, of those that the two crystals allow. A relaxation has settled once its forces are under 0.12 eV/Å and the next step promises under 0.03 eV, or once they are under 0.35 eV/Å and two steps have gained under 0.03 eV.", "check_against_measurements": {"summary": "This method failed its comparison with measurements on such contacts. Against 47 published barriers of cleanly laid contacts on III–V crystals, nearly all pure metals and two on an antimony-covered face, it was 0.30 eV off (root mean square), and 0.19 eV too low on average. The difference between two contacts on one crystal was 0.22 eV off, which is worse than the 0.17 eV of predicting none, though the difference between two semiconductors under one metal did beat that. These compounds, the ordered alloys and interface energies are unchecked. So these values are this method's, and aren't known to be a real contact's.", "properties": {}}, "notes": ["arsenic's chemical potential is against its layers as r²SCAN relaxed them, which lie much further apart than in grey arsenic", "every interface is clean and at 0 K; the search lets the outer 3 to 4 Å of each crystal mix, which for a reactive metal can take up most or all of the contact, as that may be only 11 Å thick", "the search is short and can miss the lowest arrangement, and the barriers have no image lowering or band bending", "the k-mesh is shifted to leave out the zone's centre, so states at a band's very edge aren't sampled; a negative barrier means that the Fermi level lies in the band, and its size is rough", "VASP supplied the band edges' small steps from the k-mesh to the true extrema, and the spin–orbit shift"], "caution": "Some of these results are doubtful; see the notes after them.", "electron_barrier_eV": 0.39, "hole_barrier_eV": 0.84, "hse06_band_gap_eV": 1.23, "interface_energy_J_per_m2": -1.0, "interface_energy_with_no_reservoir_J_per_m2": -0.64, "values_are": "means over the cells", "cells_without_a_result": 0, "barrier_standard_error_eV": 0.14, "barrier_standard_error_is": "from the 0.14 eV by which such a contact's cells usually scatter", "chemical_potentials_against_the_elements_eV": {"Ga": -0.45, "As": -0.45, "Zr": -0.08, "Ag": -0.16}, "cells": [{"contact_face": "(001)", "contact_strains_percent": [-2.7, -2.7], "area_angstrom2": 80.4, "formula": "Ag16As46Ga41Zr48", "electron_barrier_eV": 0.39, "hole_barrier_eV": 0.84, "interface_energy_J_per_m2": -1.0, "k_mesh": [4, 4, 1], "largest_force_eV_per_angstrom": 0.061, "relaxation_settled": true, "thickest_mixed_layer_angstrom": 4.2, "contact_atoms": 64, "contact_atoms_over_3.6_angstrom_from_the_semiconductors": 29, "structure_from_the_learned_potential": {"lattice_angstrom": [[4.01, 8.019, 0.0], [-8.019, 4.01, 0.0], [0.389, 4.694, 40.744]], "species": ["Zr", "Zr", "Zr", "Zr", "Zr", "Zr", "Zr", "Zr", "As", "As", "Zr", "Zr", "Zr", "Zr", "Zr", "Zr", "As", "As", "Zr", "As", "As", "Ga", "Ga", "Ga", "Ga", "Zr", "Ga", "As", "As", "As", "As", "As", "Ga", "Ga", "Ga", "Ga", "Ga", "As", "As", "As", "As", "As", "Ga", "Ga", "Ga", "Ga", "Ga", "As", "As", "As", "As", "As", "Ga", "Ga", "Ga", "Ga", "Ga", "As", "As", "As", "As", "As", "Ga", "Ga", "Ga", "Ga", "Ga", "As", "As", "As", "As", "As", "Ga", "Ga", "Ga", "Ga", "Ga", "As", "As", "As", "As", "As", "Ga", "Ga", "Ga", "Ga", "Ga", "As", "As", "As", "As", "As", "Zr", "Ga", "Ga", "Ga", "Ga", "Ga", "As", "Ga", "Zr", "As", "As", "Zr", "Zr", "Zr", "Zr", "Zr", "Zr", "As", "As", "Zr", "Zr", "Zr", "Zr", "Zr", "Zr", "Zr", "Zr", "Ag", "Ag", "Ag", "Ag", "Ag", "Ag", "Ag", "Ag", "Zr", "Zr", "Zr", "Zr", "Zr", "Zr", "Zr", "Zr", "Zr", "Zr", "Zr", "Zr", "Zr", "Zr", "Zr", "Zr", "Ag", "Ag", "Ag", "Ag", "Ag", "Ag", "Ag", "Ag"], "cartesian_positions_angstrom": [[-5.694, 7.819, -15.371], [0.402, 9.488, -15.346], [-0.753, 2.73, -15.309], [-4.679, 4.654, -15.315], [-2.737, 8.538, -15.254], [-3.717, 11.64, -15.186], [-1.617, 5.707, -14.906], [1.393, 6.654, -14.814], [-6.677, 5.794, -13.818], [-1.618, 10.533, -13.793], [-2.986, 3.494, -13.082], [-4.066, 6.617, -12.984], [-1.298, 0.908, -12.807], [0.505, 4.227, -12.761], [-0.798, 8.137, -12.659], [-4.095, 9.707, -12.568], [-1.683, 5.65, -11.943], [1.433, 6.662, -11.894], [-6.069, 4.142, -11.622], [-3.762, 2.008, -10.993], [0.125, 2.167, -10.899], [-5.498, 7.272, -10.712], [-3.71, 5.147, -10.48], [-2.325, 9.68, -10.129], [3.048, 6.318, -9.905], [-0.119, 6.062, -9.624], [-1.847, 2.063, -9.504], [-6.036, 3.854, -8.754], [-2.021, 7.792, -8.598], [1.995, 4.28, -8.568], [-2.078, 4.269, -8.58], [1.984, 7.982, -8.382], [-4.125, 4.019, -7.177], [-7.91, 3.948, -7.129], [-4.01, 8.017, -7.091], [-0.002, 4.019, -7.07], [-0.138, 8.048, -7.021], [-4.007, 2.051, -5.688], [-4.049, 5.994, -5.705], [-3.977, 10.009, -5.668], [0.008, 1.976, -5.717], [-0.003, 6.021, -5.65], [2.005, 6.015, -4.253], [-2.005, 2.005, -4.253], [-2.005, 6.015, -4.253], [-2.005, 10.024, -4.253], [-6.015, 6.015, -4.253], [2.005, 8.019, -2.835], [-2.005, 4.01, -2.835], [-2.005, 8.019, -2.835], [-6.015, 4.01, -2.835], [2.005, 4.01, -2.835], [-4.01, 8.019, -1.418], [4.01, 8.019, -1.418], [0.0, 4.01, -1.418], [0.0, 8.019, -1.418], [-4.01, 4.01, -1.418], [-4.01, 10.024, 0.0], [0.0, 2.005, 0.0], [0.0, 6.015, 0.0], [-4.01, 2.005, 0.0], [-4.01, 6.015, 0.0], [-2.005, 6.015, 1.418], [-2.005, 10.024, 1.418], [-6.015, 6.015, 1.418], [2.005, 6.015, 1.418], [-2.005, 2.005, 1.418], [-2.005, 8.019, 2.835], [-6.015, 4.01, 2.835], [2.005, 4.01, 2.835], [2.005, 8.019, 2.835], [-2.005, 4.01, 2.835], [0.0, 4.01, 4.253], [0.0, 8.019, 4.253], [-4.01, 4.01, 4.253], [-4.01, 8.019, 4.253], [0.0, 0.0, 4.253], [0.016, 6.009, 5.674], [-4.03, 2.005, 5.689], [-4.083, 6.016, 5.657], [-4.002, 10.042, 5.665], [0.054, 1.985, 5.745], [-2.054, 6.063, 6.968], [-1.995, 1.954, 7.068], [2.034, 5.955, 7.084], [-2.044, 10.045, 7.126], [-5.968, 5.915, 7.246], [-2.059, 4.144, 8.449], [-1.981, 8.033, 8.489], [-5.899, 7.973, 8.549], [2.042, 7.912, 8.586], [-5.853, 3.882, 8.783], [-3.595, 2.046, 9.657], [0.026, 4.496, 9.681], [0.015, 7.03, 10.016], [3.906, 7.789, 10.217], [-4.108, 7.59, 10.209], [-3.522, 4.873, 10.404], [-1.006, 2.26, 10.848], [-1.9, 8.92, 10.87], [-5.716, 3.631, 11.684], [1.829, 6.339, 12.116], [-1.487, 5.346, 12.279], [0.711, 3.921, 12.585], [-3.843, 6.362, 12.742], [-2.785, 3.069, 12.827], [-3.846, 9.392, 12.814], [-0.35, 7.689, 12.879], [-0.912, 0.539, 12.935], [-6.383, 5.515, 13.584], [-1.239, 10.14, 13.856], [1.737, 6.31, 14.99], [-1.365, 5.298, 15.047], [-4.367, 4.381, 15.224], [-3.274, 11.374, 15.254], [-5.348, 7.458, 15.269], [-0.312, 2.456, 15.335], [-2.367, 8.184, 15.368], [0.848, 9.26, 15.373], [2.772, 8.271, 17.276], [-4.344, 9.401, 17.272], [-1.295, 10.345, 17.312], [-0.254, 7.232, 17.201], [0.697, 4.45, 17.263], [-6.3, 5.352, 17.304], [-3.335, 6.266, 17.297], [-2.342, 3.405, 17.268], [-3.301, 11.351, 19.324], [-2.296, 8.321, 19.28], [0.715, 9.326, 19.282], [1.711, 6.362, 19.34], [-5.305, 7.343, 19.308], [-4.312, 4.325, 19.327], [-1.306, 5.35, 19.315], [-0.306, 2.33, 19.286], [2.71, 8.359, 21.492], [-4.293, 9.334, 21.456], [-1.297, 10.323, 21.432], [-0.304, 7.358, 21.493], [0.714, 4.333, 21.43], [-6.311, 5.325, 21.473], [-3.296, 6.334, 21.49], [-2.302, 3.324, 21.448], [0.666, 9.488, 23.553], [1.698, 6.323, 23.43], [-3.249, 11.306, 23.476], [-2.299, 8.408, 23.514], [-1.248, 5.25, 23.484], [-0.3, 2.421, 23.476], [-5.326, 7.317, 23.45], [-4.29, 4.21, 23.536]]}, "structure_relaxed_in_r2scan": {"lattice_angstrom": [[4.01, 8.019, 0.0], [-8.019, 4.01, 0.0], [0.407, 4.652, 40.754]], "species": ["Zr", "Zr", "Zr", "Zr", "Zr", "Zr", "Zr", "Zr", "As", "As", "Zr", "Zr", "Zr", "Zr", "Zr", "Zr", "As", "As", "Zr", "As", "As", "Ga", "Ga", "Ga", "Ga", "Zr", "Ga", "As", "As", "As", "As", "As", "Ga", "Ga", "Ga", "Ga", "Ga", "As", "As", "As", "As", "As", "Ga", "Ga", "Ga", "Ga", "Ga", "As", "As", "As", "As", "As", "Ga", "Ga", "Ga", "Ga", "Ga", "As", "As", "As", "As", "As", "Ga", "Ga", "Ga", "Ga", "Ga", "As", "As", "As", "As", "As", "Ga", "Ga", "Ga", "Ga", "Ga", "As", "As", "As", "As", "As", "Ga", "Ga", "Ga", "Ga", "Ga", "As", "As", "As", "As", "As", "Zr", "Ga", "Ga", "Ga", "Ga", "Ga", "As", "Ga", "Zr", "As", "As", "Zr", "Zr", "Zr", "Zr", "Zr", "Zr", "As", "As", "Zr", "Zr", "Zr", "Zr", "Zr", "Zr", "Zr", "Zr", "Ag", "Ag", "Ag", "Ag", "Ag", "Ag", "Ag", "Ag", "Zr", "Zr", "Zr", "Zr", "Zr", "Zr", "Zr", "Zr", "Zr", "Zr", "Zr", "Zr", "Zr", "Zr", "Zr", "Zr", "Ag", "Ag", "Ag", "Ag", "Ag", "Ag", "Ag", "Ag"], "cartesian_positions_angstrom": [[-5.729, 7.928, -15.336], [0.403, 9.458, -15.353], [-0.746, 2.761, -15.328], [-4.742, 4.714, -15.324], [-2.762, 8.549, -15.24], [-3.723, 11.688, -15.142], [-1.582, 5.763, -14.914], [1.373, 6.705, -14.758], [-6.683, 5.829, -13.779], [-1.628, 10.574, -13.787], [-2.98, 3.55, -13.191], [-4.087, 6.666, -13.052], [-1.308, 0.977, -12.752], [0.462, 4.29, -12.803], [-0.823, 8.217, -12.603], [-4.14, 9.755, -12.557], [-1.723, 5.72, -11.995], [1.388, 6.709, -11.867], [-5.967, 4.185, -11.55], [-3.672, 2.13, -11.06], [0.211, 2.159, -10.871], [-5.498, 7.322, -10.768], [-3.665, 5.213, -10.454], [-2.444, 9.717, -10.149], [2.928, 6.222, -9.831], [-0.259, 5.911, -9.74], [-1.811, 2.038, -9.517], [-6.053, 3.828, -8.721], [-1.971, 7.797, -8.656], [1.986, 4.222, -8.544], [-2.056, 4.194, -8.47], [1.971, 7.977, -8.358], [-4.156, 3.972, -7.151], [-7.934, 3.938, -7.12], [-3.966, 7.987, -7.13], [-0.008, 4.019, -7.018], [-0.122, 8.051, -7.042], [-4.011, 2.029, -5.657], [-4.042, 5.983, -5.703], [-3.98, 9.982, -5.668], [0.012, 1.961, -5.689], [-0.003, 6.033, -5.636], [2.005, 6.015, -4.253], [-2.005, 2.005, -4.253], [-2.005, 6.015, -4.253], [-2.005, 10.024, -4.253], [-6.015, 6.015, -4.253], [2.005, 8.019, -2.835], [-2.005, 4.01, -2.835], [-2.005, 8.019, -2.835], [-6.015, 4.01, -2.835], [2.005, 4.01, -2.835], [-4.01, 8.019, -1.418], [4.01, 8.019, -1.418], [0.0, 4.01, -1.418], [0.0, 8.019, -1.418], [-4.01, 4.01, -1.418], [-4.01, 10.024, 0.0], [0.0, 2.005, 0.0], [0.0, 6.015, 0.0], [-4.01, 2.005, 0.0], [-4.01, 6.015, 0.0], [-2.005, 6.015, 1.418], [-2.005, 10.024, 1.418], [-6.015, 6.015, 1.418], [2.005, 6.015, 1.418], [-2.005, 2.005, 1.418], [-2.005, 8.019, 2.835], [-6.015, 4.01, 2.835], [2.005, 4.01, 2.835], [2.005, 8.019, 2.835], [-2.005, 4.01, 2.835], [0.0, 4.01, 4.253], [0.0, 8.019, 4.253], [-4.01, 4.01, 4.253], [-4.01, 8.019, 4.253], [0.0, 0.0, 4.253], [0.01, 6.009, 5.67], [-4.031, 2.007, 5.67], [-4.086, 6.014, 5.642], [-4.0, 10.042, 5.652], [0.06, 1.992, 5.726], [-2.069, 6.052, 6.969], [-1.989, 1.963, 7.045], [2.037, 5.951, 7.082], [-2.038, 10.061, 7.123], [-5.966, 5.918, 7.255], [-2.047, 4.137, 8.463], [-2.019, 8.036, 8.445], [-5.902, 7.977, 8.555], [2.068, 7.945, 8.548], [-5.835, 3.884, 8.768], [-3.558, 2.042, 9.684], [0.027, 4.588, 9.716], [0.005, 7.092, 9.913], [3.901, 7.846, 10.227], [-4.1, 7.577, 10.225], [-3.571, 4.9, 10.372], [-1.061, 2.257, 10.871], [-1.877, 8.947, 10.851], [-5.727, 3.618, 11.696], [1.812, 6.292, 12.136], [-1.445, 5.332, 12.225], [0.708, 3.855, 12.546], [-3.799, 6.33, 12.769], [-2.796, 3.082, 12.829], [-3.849, 9.36, 12.804], [-0.34, 7.686, 12.843], [-0.949, 0.515, 12.952], [-6.382, 5.497, 13.6], [-1.24, 10.116, 13.842], [1.721, 6.314, 14.971], [-1.351, 5.273, 14.995], [-4.394, 4.366, 15.213], [-3.265, 11.352, 15.239], [-5.336, 7.504, 15.247], [-0.295, 2.487, 15.332], [-2.359, 8.106, 15.345], [0.89, 9.239, 15.367], [2.785, 8.255, 17.286], [-4.314, 9.388, 17.285], [-1.287, 10.335, 17.282], [-0.254, 7.225, 17.209], [0.695, 4.428, 17.278], [-6.302, 5.337, 17.276], [-3.335, 6.239, 17.296], [-2.346, 3.402, 17.262], [-3.276, 11.353, 19.344], [-2.277, 8.329, 19.268], [0.707, 9.334, 19.288], [1.722, 6.36, 19.308], [-5.3, 7.305, 19.278], [-4.32, 4.307, 19.367], [-1.32, 5.331, 19.303], [-0.3, 2.309, 19.276], [2.709, 8.333, 21.501], [-4.3, 9.312, 21.44], [-1.316, 10.296, 21.48], [-0.3, 7.343, 21.484], [0.731, 4.328, 21.417], [-6.318, 5.346, 21.513], [-3.29, 6.353, 21.496], [-2.275, 3.316, 21.465], [0.676, 9.477, 23.531], [1.702, 6.305, 23.458], [-3.264, 11.292, 23.502], [-2.31, 8.403, 23.586], [-1.234, 5.24, 23.478], [-0.296, 2.442, 23.518], [-5.326, 7.323, 23.489], [-4.288, 4.221, 23.5]]}}], "notes_on_the_results": {"notes": ["in cell 1 the two interfaces together are rich in the semiconductor's anions, as the search could choose among a face's endings and add atoms; a real contact with fewer to draw on could have another barrier", "in its cell the two crystals have mixed, so the interface isn't abrupt: the barrier there is that of the mixed layer found, and not of the contact's own crystal and face, and the interface energy includes the heat of that reaction, as far as this thin cell and short search let it go", "the search could add or remove atoms at the chemical potentials given, as if from a reservoir, and the interface energy includes what that gained; had the two crystals been their only source, with pure elements left over, the same cells would give −0.64 J/m², or less if those elements reacted in turn", "the calculated gap is 0.2 to 0.4 eV narrower than the measured one"]}, "run_times": ["structure search with the learned potential PET-MAD (151 atoms): 900 s on 16 vCPUs (AMD EPYC).", "r²SCAN relaxation in our DFT code (151 atoms): 269 s on 16 vCPUs (AMD EPYC).", "r²SCAN single point in our DFT code (151 atoms): 671 s on 60 vCPUs (AMD EPYC)."]}